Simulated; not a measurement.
{"formula": "CaPd8Pt4", "space_group": "I4/mmm", "property": "electric field gradients and quadrupole couplings", "method": {"name": "r²SCAN", "program": "our DFT code", "known_error": "These runs use's own PAW data, which differ from the ground state's."}, "notes": ["The gradients are for atoms at rest. Vzz is the tensor's principal value of largest size. A coupling is the size of eQVzz/h, for the isotope's tabulated quadrupole moment Q (Stone, IAEA, INDC(NDS)-0833, 2021). A site's number counts its element's sites in the structure's order.", "Spin–orbit coupling is left out, which can move the gradients at and beside Pt. In our tests it moved some heavy elements' by next to nothing, and Bi's in Bi₂Se₃ by over half.", "We haven't compared a gradient at Pt with measurement, so the known error doesn't cover it."], "caution": "Some of these results are doubtful; see the notes after them.", "structure": {"cell": {"a": 9.047, "c": 5.264}, "sites": [["Ca", "2a", 0, 0, 0], ["Pd", "8i", 0.3487, 0, 0], ["Pd", "8j", 0.2804, 0.5, 0], ["Pt", "8f", 0.25, 0.25, 0.25]], "relaxed_in": "r²SCAN", "starting_structure": "a calculated one from the Alexandria database"}, "values": {"sites": {"Ca": {"Vzz_1e21_V_per_m2": 0.25, "asymmetry": 0.0, "isotope": "43Ca", "quadrupole_coupling_size_MHz": 0.251, "highest_NQR_line_MHz": 0.054}, "Pd1": {"Vzz_1e21_V_per_m2": -2.73, "asymmetry": 0.77, "isotope": "105Pd", "quadrupole_coupling_size_MHz": 43.5, "highest_NQR_line_MHz": 12.0}, "Pd2": {"Vzz_1e21_V_per_m2": -1.66, "asymmetry": 0.05, "isotope": "105Pd", "quadrupole_coupling_size_MHz": 26.5, "highest_NQR_line_MHz": 7.95}, "Pt": {"Vzz_1e21_V_per_m2": 2.5, "asymmetry": 0.13, "Vzz_axis": "at 53° to its shortest bond (to Pd)"}}}, "ground_state": {"method": "r²SCAN", "program": "our DFT code", "energy_above_hull_meV_per_atom": 48, "magnetic_order": "none"}, "notes_on_the_results": {"notes": ["At Pt, a coarser mesh of k-points changes the gradient by 13%.", "Among the atoms of Pt, Vzz lies along 4 different directions.", "By Löwdin's projections in our DFT code, Pt's d orbitals hold 8.94 electrons, and dxy + dx²−y² − (dxz + dyz)/2 − dz² is −0.13, with z along the axis of Vzz. These counts move charge from anions to cations, so they compare only between sites with like neighbours, and to about 0.03 electron. A positive imbalance makes Vzz more positive, but uneven p orbitals, which aren't counted, often outweigh it.", "The gradient at Pd1, Pd2 and Pt is what is left of large parts that cancel. In our repeats of gradients over 0.3 × 10²¹ V/m² that passed our other checks, our DFT code's and VASP's sizes differed by over a quarter at 3 of 36 sites of Pd.", "At Ca, Pd1 and Pd2, a coarser mesh of k-points may change the gradient by up to a quarter, or by 0.04 × 10²¹ V/m² where it is small."]}, "run_times": {"this_property": ["Our DFT code, r²SCAN single point with electric field gradients (13 atoms, 864 k-points): 85 s on 4 vCPUs (Intel Xeon).", "Our DFT code, r²SCAN single point with electric field gradients on a coarser k-mesh as a check (13 atoms, 384 k-points): 56 s on 4 vCPUs (Intel Xeon).", "Our DFT code, r²SCAN single point (13 atoms, 384 k-points): 56 s on 4 vCPUs (Intel Xeon).", "Together these used 13 vCPU-minutes."]}}